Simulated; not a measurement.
{"formula": "NdNi2Al3", "space_group": "P6/mmm", "property": "Raman spectrum", "method": {"name": "harmonic modes at Γ, from force constants by perturbation theory in r²SCAN", "program": "Our DFT code, with our own scripts for the modes and their symmetries", "known_error": "In our tests on 8 metals, half of 23 measured Raman lines were met within 2.1%, but three were 13 to 15% off."}, "notes": ["The lines' areas aren't calculated.", "The k-points can move a metal's low modes far: in our tests a denser mesh raised one by half in one metal, and made a large imaginary one real in another.", "Our tests of these vibrations against measurement had no crystal with a partly filled 4f shell in the core.", "The remaining notes are on the crystal's structure and ground state.", "Nd is calculated as trivalent, with its 4f electrons held in the core, so their moment and levels are left out. Its PAW file is pslibrary's, regenerated with an added f projector that was set by agreement with VASP."], "caution": "Some of these results are doubtful; see the notes after them.", "structure": {"cell": {"a": 5.316, "c": 4.002}, "sites": [["Nd", "1a", 0, 0, 0], ["Ni", "2c", "1/3", "2/3", 0], ["Al", "3g", 0.5, 0, 0.5]], "relaxed_in": "r²SCAN", "starting_structure": "a calculated one from the Materials Project"}, "values": {"lines_allowed_by_symmetry": 1, "strongest_line_cm-1": 129, "strongest_line_percent_of_area": null, "strongest_line_efficiency_1e-9_per_cm_per_sr": null, "total_efficiency_1e-9_per_cm_per_sr": null, "lines": [{"frequency_cm-1": 129, "symmetry": "E2g", "kinetic_energy_and_motion": "Ni 100%"}], "optical_modes_by_where_symmetry_allows_them": {"Raman": "E2g", "infrared": "2A2u + 3E1u", "neither Raman nor infrared": "B1g + B1u + B2u + E2u"}}, "ground_state": {"method": "r²SCAN", "program": "our DFT code", "energy_above_hull_meV_per_atom": 28, "magnetic_order_without_4f_moments": "none"}, "notes_on_the_results": {"notes": ["In r²SCAN the crystal has no gap, so any laser would be in resonance.", "A separate calculation of its harmonic spectrum, by frozen waves, found no imaginary mode at its own wavevectors.", "The remaining notes are on the crystal's structure and ground state.", "The crystal lies 28 meV per atom above another structure of this formula, one built by analogy with a form of LaNi₂Al₃, in space group Cmcm."]}, "run_times": {"this_property": ["Our DFT code, r²SCAN DFPT Γ-point phonons with their ground state (6 atoms, 1,200 k-points): 4.1 min on 16 vCPUs (Intel Xeon)."]}}